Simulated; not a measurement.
{"formula": "LaRuPd2Al4", "space_group": "R-3m", "property": "electric field gradients and quadrupole couplings", "method": {"name": "r²SCAN", "program": "our DFT code", "known_error": "In our tests on 74 crystals, 83 quadrupole couplings of various elements lay typically 10% from the measured ones, and within 25% four times in five, though small ones can be far off."}, "notes": ["The gradients are for atoms at rest. Vzz is the tensor's principal value of largest size. A coupling is the size of eQVzz/h, for the isotope's tabulated quadrupole moment Q (Stone, IAEA, INDC(NDS)-0833, 2021). A site's number counts its element's sites in the structure's order.", "The gradient at Pd is what is left of large parts that cancel. In our repeats of gradients over 0.3 × 10²¹ V/m² that passed our other checks, our DFT code's and VASP's sizes differed by over a quarter at 3 of 36 sites of Pd and 12 of 55 of Pt."], "caution": "Some of these results are doubtful; see the notes after them.", "structure": {"cell": {"a": 4.229, "c": 27.716}, "sites": [["La", "3a", 0, 0, 0], ["Ru", "3b", 0, 0, 0.5], ["Pd", "6c", 0, 0, 0.2311], ["Al", "6c", 0, 0, 0.1363], ["Al", "6c", 0, 0, 0.4094]], "relaxed_in": "r²SCAN", "starting_structure": "a calculated one from the Alexandria database"}, "values": {"sites": {"La": {"Vzz_1e21_V_per_m2": 4.81, "asymmetry": 0.0, "isotope": "139La", "quadrupole_coupling_size_MHz": 23.9, "highest_NQR_line_MHz": 5.13}, "Ru": {"Vzz_1e21_V_per_m2": 0.44, "asymmetry": 0.0, "isotope": "101Ru", "quadrupole_coupling_size_MHz": 4.9, "highest_NQR_line_MHz": 1.47}, "Pd": {"Vzz_1e21_V_per_m2": -1.86, "asymmetry": 0.0, "isotope": "105Pd", "quadrupole_coupling_size_MHz": 29.7, "highest_NQR_line_MHz": 8.92}, "Al1": {"Vzz_1e21_V_per_m2": 2.23, "asymmetry": 0.0, "Vzz_axis": "along c (towards a neighbouring Pd)", "isotope": "27Al", "quadrupole_coupling_size_MHz": 7.89, "highest_NQR_line_MHz": 2.37}, "Al2": {"Vzz_1e21_V_per_m2": -1.75, "asymmetry": 0.0, "Vzz_axis": "along c (towards a neighbouring Ru)", "isotope": "27Al", "quadrupole_coupling_size_MHz": 6.19, "highest_NQR_line_MHz": 1.86}}}, "ground_state": {"method": "r²SCAN", "program": "our DFT code", "energy_above_hull_meV_per_atom": 69, "magnetic_order": "none"}, "notes_on_the_results": {"notes": ["By Löwdin's projections, Al1's p orbital along the axis of Vzz holds 0.65 electrons, and the two across it 0.76 each on average; Al2's p orbital along the axis of Vzz holds 0.80 electrons, and the two across it 0.73 each on average. These counts move charge from anions to cations, so they compare only between sites with like neighbours, and to about 0.03 electron. In our tests an imbalance of under 0.2 electron followed the gradient poorly.", "At La, Ru and Pd, a coarser mesh of k-points may change the gradient by up to a quarter, or by 0.04 × 10²¹ V/m² where it is small."]}, "run_times": {"this_property": ["Our DFT code, r²SCAN single point with electric field gradients (8 atoms, 3,267 k-points): 7 s on 16 vCPUs (AMD EPYC).", "Our DFT code, r²SCAN single point with electric field gradients (8 atoms, 1,350 k-points): 17 s on 4 vCPUs (AMD EPYC).", "Our DFT code, r²SCAN single point (8 atoms, 722 k-points): 22 s on 4 vCPUs (AMD EPYC).", "Together these used 4.5 vCPU-minutes."]}}